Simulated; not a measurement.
{"material": "amorphous Ge₂₀S₈₀", "family": "chalcogenide glasses", "design": {"Ge": 20, "As": 0, "Sb": 0, "Si": 0, "Ga": 0, "chalcogens": {"S": 100}}, "nominal_atomic_percent": {"Ge": 20, "S": 80.0}, "method": "A learned potential (a NEP fitted to r²SCAN-D3) cooled 16 melts of about 400 atoms from 1400 K at 0.5 K/ps in LAMMPS. The melts were cooled under 0.1 GPa, which was then released. The densities and neighbours are the potential's, at 300 K, over the 16 that stayed amorphous. The mean coordination counts an atom's neighbours, which lie within 1.18 times the sum of the covalent radii. The neighbours are counted in the same way. The rest are means over small cells, which the potential quenched faster. r²SCAN-D3 in the DFT code relaxed the atoms without spin, in a cell whose volume the potential had set, and HSE06 was run on the result. A gap lies between a cell's highest filled and lowest empty levels at Γ. The gap without tail states leaves about four orbitals per hundred atoms out of each band. The formation energy is from the elements' crystals, with no correction. The quench is many orders of magnitude faster than any real melt's, and the glass has no hydrogen or pores, so a deposited film may be denser or lighter. This composition may crystallise or unmix when it is really melted. In tests r²SCAN-D3 lowered the potential's resting cells by 20 to 75 meV/atom, so the potential's structures are approximate.", "check_against_measurements": {"summary": "This method's density was compared with 44 bulk chalcogenide glasses. It was 5% low on average and 12% low at worst, and a change between any two was off by 4.4% (root mean square). Between like glasses of one series it did no better than keeping the volume of an atom constant. The error follows the composition, for a reason that is unchecked. Ge–As–Se glasses with at most 25% Ge and at least 60% Se were 6 to 10% too light and GeS₂ 12%, while selenides with 33 to 40% Ge were within 2%, glasses with Ga within about 3%, and tellurides 0 to 5% too light. The number density is the same quantity over the known mean mass, so it has the same errors. No deposited film was compared, and nor was any gap, formation energy or coordination number.", "properties": {"density": {"bar": "met", "least_change_taken_as_resolved": "13%"}, "number density": {"bar": "met", "least_change_taken_as_resolved": "13%"}}}, "density_g_per_cm3": {"mean": 2.258, "standard_error": 0.007}, "atoms_per_nm3": {"mean": 33.854, "standard_error": 0.111}, "mean_coordination": {"mean": 2.404, "standard_error": 0.001}, "formation_energy_ev_per_atom": {"mean": -0.139, "standard_error": 0.003}, "r2scan_gap_ev": {"mean": 1.968, "standard_error": 0.105}, "r2scan_gap_without_tail_states_ev": {"mean": 2.466, "standard_error": 0.051}, "hse06_gap_ev": {"mean": 2.706, "standard_error": 0.113}, "hse06_gap_without_tail_states_ev": {"mean": 3.224, "standard_error": 0.054}, "each_glass_density_g_per_cm3": [2.239, 2.282, 2.247, 2.29, 2.257, 2.251, 2.186, 2.301, 2.277, 2.221, 2.279, 2.249, 2.259, 2.293, 2.265, 2.237], "neighbours": {"Ge": {"Ge": {"number": 0.023, "distance_angstrom": 2.787}, "S": {"number": 4.0, "distance_angstrom": 2.246}}, "S": {"Ge": {"number": 1.0, "distance_angstrom": 2.246}, "S": {"number": 0.999, "distance_angstrom": 2.06}}}, "small_cells": {"asked": 6, "relaxed": 6, "with_hse06": 6, "whose_relaxation_ended_early": 0, "with_crystalline_order": 0}, "run_times": ["a learned potential's quench at 0.5 K/ps in LAMMPS, 4 melts to a run, 4 runs (400 atoms): 4,743 to 6,612 s each on 4 vCPUs (AMD EPYC, Intel Xeon).", "a learned potential's quench of 6 small cells in LAMMPS (80 atoms): 203 s on 4 vCPUs (Intel Xeon).", "r²SCAN-D3 relaxation, 6 runs (80 atoms): 106 to 481 s each on 16 vCPUs (AMD EPYC, Intel Xeon).", "r²SCAN-D3 single point, 6 runs (80 atoms): 7 to 10 s each on 16 vCPUs (AMD EPYC, Intel Xeon).", "HSE06 single point, 6 runs (80 atoms): 22 to 48 s each on 16 vCPUs (AMD EPYC, Intel Xeon)."]}